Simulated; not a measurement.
{"formula": "LaCuSi", "space_group": "P6_3/mmc", "property": "vacancy", "of": {"defect": "Si vacancy", "charge": 0}, "method": {"name": "r²SCAN supercell, relaxed in a fixed cell", "program": "our DFT code", "known_error": "In 25 pure metals the vacancy's energy was 0.3 eV from the measured one on average and up to 1.1 eV off; no alloy or metallic compound was checked, and of magnetic compounds only two oxides, whose O vacancies were 0.3 and 0.9 eV too high."}, "notes": ["It is in a supercell of 48 atoms that repeats every 11.1 Å.", "In the compound the chemical potential of Si is at most its element's, and wherever it is lower, the vacancy costs less by as much."], "structure": {"cell": {"a": 4.215, "c": 8.391}, "sites": [["La", "2a", 0, 0, 0], ["Cu", "2c", "1/3", "2/3", 0.25], ["Si", "2d", "1/3", "2/3", 0.75]], "relaxed_in": "r²SCAN", "starting_structure": "a measured one from the Crystallography Open Database"}, "values": {"formation_energy_with_its_atom_put_in_its_element_eV": 2.65, "the_same_with_no_atom_moved_eV": 2.81, "element_as": "Si (space group Fd-3m)", "change_of_net_moment_muB": 0.0}, "ground_state": {"method": "r²SCAN", "program": "our DFT code", "energy_above_hull_meV_per_atom": 0, "magnetic_order": "none"}, "notes_on_the_results": {"notes": ["Relaxing moves the nearest atoms: 3 Cu by 0.18 Å outwards.", "A learned potential (PET-OMat) gave DFT its first guess, and found no other low minimum by pushing the atoms around this vacancy.", "The remaining notes are on the crystal's structure and ground state.", "An estimate puts this formula's other structure higher. It rests on a stored DFT result in VASP's r²SCAN, shifted by a fit to the scale of our DFT code's r²SCAN. Only the shift depends on a structure that a learned potential relaxed."]}, "run_times": {"this_property": ["The learned potential PET-OMat, relaxations of a supercell with a vacancy (47 atoms, 1 defect position): 30 s on 16 vCPUs (AMD EPYC).", "Our DFT code, r²SCAN relaxation in a fixed cell, 2 runs (16 k-points, 4 steps): 31 s (47 atoms) and 38 s (48 atoms) on 16 vCPUs (AMD EPYC).", "Our DFT code, r²SCAN single point, 4 runs (47 atoms): from 18 s (16 k-points) to 1.7 min (144 k-points) on 16 vCPUs (AMD EPYC), summing to 3.7 min.", "Our DFT code, r²SCAN single point, 2 runs (6 atoms): 8 s (128 k-points) and 27 s (1,152 k-points) on 4 vCPUs (AMD EPYC).", "Together these used 88 vCPU-minutes.", "Its runs, timed or not, include those on the perfect crystal, but not any shared ones behind its element's energy."]}}